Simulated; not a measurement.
{"formula": "Sc2HfIr3", "space_group": "P4/mmm", "property": "core-level shift in X-ray photoemission", "of": {"line": "Hf 4f", "reference": "hafnium, in space group 194"}, "method": {"name": "r²SCAN without spin–orbit coupling, with a core electron lifted to the Fermi level on one atom in a supercell of 48 atoms, and the valence electrons relaxed (ΔSCF). Our own script subtracts the reference crystal's result", "program": "VASP 6.6.1", "known_error": "In our tests on 43 lines of metals it missed the measured shifts by 0.3 eV on average, and Pd's and Pt's in intermetallics were about 0.6 too high."}, "notes": ["A positive shift is a higher binding energy than the reference's. The initial-state part is from the level's depth in the ground state, and the screening part is positive where the hole is screened less well than in the reference. Satellites, vibrations and surfaces are left out.", "The level's depth is from the crystal's own cell, and the screening part from two runs of the supercell with the same settings, with the hole and without. There the hole's atom is a species of its own, and the others may have softer PAW files.", "The reference was calculated at its measured structure."], "caution": "The crystal's structure or ground state is in some doubt; see the notes after the results.", "structure": {"cell": {"a": 3.14, "c": 10.3}, "sites": [["Sc", "2g", 0, 0, 0.3379], ["Hf", "1a", 0, 0, 0], ["Ir", "1d", 0.5, 0.5, 0.5], ["Ir", "2h", 0.5, 0.5, 0.164]], "relaxed_in": "r²SCAN", "starting_structure": "a calculated one from the Alexandria database"}, "values": {"binding_energy_from_the_fermi_level_eV": 14.88, "binding_energy_shift_eV": 0.68, "initial_state_part_eV": 0.39, "screening_part_eV": 0.3, "counted_from": "the Fermi level", "reference_counted_from": "the Fermi level"}, "ground_state": {"method": "r²SCAN", "program": "our DFT code", "energy_above_hull_meV_per_atom": 17, "magnetic_order": "none"}, "notes_on_the_results": {"notes": ["The remaining notes are on the crystal's structure and ground state.", "Another structure of this formula, one from Alexandria in space group Cmmm, lies 6 meV per atom below the crystal."]}, "run_times": {"this_property": ["VASP, r²SCAN ground state with its core levels, 2 runs: 29 s (2 atoms, 5,733 k-points) and 93 s (6 atoms, 864 k-points) on 16 vCPUs.", "VASP, r²SCAN ΔSCF core-level binding energy from a ground state and a core-hole run, 2 runs: 8.0 min (36 atoms, 48 k-points) and 15 min (48 atoms, 36 k-points) on 16 vCPUs.", "Together these used 6.7 vCPU-hours.", "Its runs, timed or not, include those on its reference."]}}